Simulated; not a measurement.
{"formula": "KLiHg2I6", "space_group": "R-3", "property": "Bader charges", "method": {"name": "r²SCAN+rVV10, with Bader's analysis of the density", "program": "our DFT code", "known_error": "In our tests on over 100 crystals, our DFT code's and VASP's mean charges of an element differed by 0.01 e in the median, and by about 0.3 e at most, in perchlorates, where our DFT code's match a calculation with all the electrons."}, "notes": ["A Bader charge is not an oxidation state: in a salt it's usually smaller, and in an alloy it also counts how the atoms share the space.", "Our own script averages the atoms' charges, and gives any maximum of the density on a bond between two like atoms of a non-metal or metalloid to those atoms.", "The values leave out spin–orbit coupling.", "The remaining notes are on the crystal's structure and ground state.", "The gap of a halide in r²SCAN+rVV10 is typically 25 to 35% too narrow, by our tests.", "With spin–orbit coupling a gap in r²SCAN+rVV10 is usually too narrow, so it needn't be nearer the real one than the gap without."], "structure": {"cell": {"a": 7.893, "c": 22.119}, "sites": [["K", "3a", 0, 0, 0], ["Li", "3b", 0, 0, 0.5], ["Hg", "6c", 0, 0, 0.2428], ["I", "18f", 0.0055, 0.3044, 0.4211]], "relaxed_in": "r²SCAN+rVV10", "starting_structure": "a calculated one from the Alexandria database"}, "values": {"mean_charges_e": {"K": 0.82, "Li": 0.91, "Hg": 0.46, "I": -0.44}, "mean_basin_volumes_Å3": {"K": 21.8, "Li": 4.1, "Hg": 30.8, "I": 51.7}}, "ground_state": {"method": "r²SCAN+rVV10", "program": "our DFT code", "energy_above_hull_meV_per_atom": 41, "magnetic_order": "none"}, "run_times": {"this_property": ["Our DFT code, r²SCAN+rVV10 single point with Bader charges (10 atoms, 100 k-points): 37 s on 4 vCPUs (Intel Xeon)."]}}